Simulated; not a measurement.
{"formula": "Ag5In", "space_group": "Cmmm", "property": "optical response and colour of a metal", "method": {"name": "r²SCAN", "program": "dft", "known_error": "In our tests on 21 metals, its reflectance near 633 nm missed the measured one by 4 percentage points in the median, but by 19 to 28 in copper, TiN and AuAl₂, and in an earlier test by 38 in VN."}, "notes": ["The spectrum is that of independent particles, without local fields or spin–orbit coupling. The free electrons' damping isn't calculated, but taken as 0.1 eV. The transitions between bands are smeared by 0.1 eV, and their lifetimes, which would smooth peaks and dips, are left out.", "A reflectance is a flat surface's at normal incidence, and the colour is that of its mirror reflection in daylight. They and ε are means over polarisations. The film is free-standing and has that mean ε, and the sunlight is AM1.5G. The sphere is far smaller than the wavelength, and a value for a range is a mean over photon energy.", "r²SCAN puts the filled d bands of Ag too high, so any transitions from them begin too low, in a true metal by some tenths of an eV.", "The lowest plasmon is taken as the first energy at which ε₁ rises through zero with an ε₂ under 2, or under 5 if that zero is sharp."], "values": {"unscreened_plasma_energy_of_free_electrons_eV": 8.12, "least_unscreened_plasma_energy_over_polarisations_eV": 7.86, "polarisation_of_plasmon_and_onset": "none, as they are those of the mean ε", "lowest_plasmon_eV": null, "interband_onset_eV": null, "reflectance_percent": {"450 nm": 69, "550 nm": 80, "633 nm": 88, "650 nm": 89}, "permittivity_at_633_nm": {"ε1": -17, "ε2": 4.8}, "interband_ε2": {"0.5 eV": 79, "0.75 eV": 29, "1 eV": 18, "1.25 eV": 9.7, "1.5 eV": 5.7, "2 eV": 4.0, "3 eV": 4.4, "5 eV": 3.3}, "plasmonic_quality_−ε1/ε2_at_633_nm": 3.5, "colour_CIELAB": {"L*": 92, "a*": 2, "b*": 9, "C*": 9}, "sunlight_absorbed_by_an_opaque_piece_percent": 14, "daylight_through_a_10_nm_film_percent": 44, "width_of_hyperbolic_range_eV": 0.0, "absorption_of_a_small_sphere_in_water_um2_per_um3": {"400 to 700 nm": 25, "700 to 1350 nm": 1.0}, "mean_interband_ε2_from_800_to_2500_nm": 22}, "structure": {"cell": {"a": 4.119, "b": 12.396, "c": 4.232}, "sites": [["Ag", "2a", 0, 0, 0], ["Ag", "4i", 0, 0.3309, 0], ["Ag", "4j", 0, 0.1681, 0.5], ["In", "2c", 0.5, 0, 0.5]], "relaxed_in": "r²SCAN", "starting_structure": "a calculated one from the Alexandria database"}, "ground_state": {"method": "r²SCAN", "program": "dft", "energy_above_hull_meV_per_atom": 7, "magnetic_order": "none"}, "notes_on_the_results": {"notes": ["The free electrons' plasma energy is 8.12 eV (8.4 along a, 7.9 along b and 8.2 along c). The mean ε₁ first rises through zero at 7.12 eV, but with an ε₂ of 2.2 that is too damped to count as a plasmon. With such a loss a zero counts only if its width is under a fifth of its energy, and this one's width is more than that energy. The mean ε has no plasmon up to 23 eV.", "Up to 8 eV, the mean ε₂ of the transitions between bands has a local peak of 5.2 at 2.6 eV. It is already over 1 at 0.3 eV, the lowest energy that is looked at, so no onset is given.", "At 633 nm, depending on the polarisation, it reflects 90% along a, 88% along b and 87% along c, a contrast of 3 points.", "The absorption of a small sphere of it in water has no strong, clear peak between 0.5 and 5 eV, but rises to 119 μm² per μm³ by 5 eV. The sphere's plasmon needs ε₁ near −3.5 and a small ε₂.", "From 7.00 eV to 7.24 eV, ε₁ is negative for one polarisation and positive for another. But to count as hyperbolic it has to be larger in size than ε₂ in both, and no such range is 0.05 eV wide. Within that stretch it comes nearest at 7.14 eV, where ε is 0.05 + 2.3i along a, 0.03 + 2.1i along b and −0.05 + 2.3i along c.", "The remaining notes are on the crystal's structure and ground state.", "Another structure of this formula, one from Alexandria in space group C2/m, lies 7 meV per atom below the crystal."]}, "run_times": {"this_property": ["r²SCAN single point with independent-particle optics (6 atoms, 540 k-points, 270-point k-mesh for the optics, 89 bands, k·p interpolation between the k-points): 79 s on 4 vCPUs (Intel Xeon)."]}}